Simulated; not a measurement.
{"formula": "GdNiB5O10", "space_group": "P2_1/c", "property": "refractive index and optical absorption", "method": {"name": "r²SCAN+U by independent particles, moved to HSE06's gap, without excitons, local fields, phonons or spin–orbit coupling", "program": "dft", "known_error": "We have no test on magnets, and in our tests on 54 other crystals with direct gaps over 1.2 eV, it missed the refractive index measured below the gap by 3% on average."}, "notes": ["In a magnet one shift for all transitions is crude, and those within an ion's own shell, which colour many such crystals, are missing. r²SCAN+U misplaces the f levels of Gd, so the transitions from or to them are unreliable.", "The onsets share the error of HSE06's gap. In our tests on 44 magnetic insulators of 3d metals, HSE06 missed the measured gap, mostly an edge of absorption, by 0.7 eV on average, and was usually too wide.", "The remaining notes are on the crystal's structure and ground state.", "In our tests on oxides, the gap in r²SCAN with a U missed measured ones by 0.5 eV on average, and was about as often too wide as too narrow.", "r²SCAN+U can choose the wrong magnetic order, or give one to a crystal that really has none."], "caution": "The crystal's structure or ground state is in some doubt; see the notes after the results.", "values": {"refractive_index_at_long_wavelengths": 1.77, "electronic_permittivity": 3.12, "refractive_index_at_589_nm": 1.78, "refractive_index_at_589_nm_by_polarisation": {"at 10° from a": 1.76, "along b": 1.79, "nearly perpendicular to the ab plane": 1.8}, "birefringence_at_long_wavelengths": 0.041, "birefringence_at_589_nm": 0.043, "abbe_number": 67, "onset_of_direct_absorption_at_1_per_μm_eV": 5.4, "onset_above_band_gap_eV": 0.17, "onset_of_direct_absorption_at_10_per_μm_eV": 6.36, "direct_absorption_at_589_nm_per_μm": 0, "efficiency_of_an_ideal_solar_cell_0.5_μm_thick_by_direct_absorption_percent": 0.0}, "structure": {"cell": {"a": 8.533, "b": 7.564, "c": 12.307, "beta": 129.98}, "sites": [["Gd", "4e", 0.0556, 0.1794, 0.2375], ["Ni", "4e", 0.4712, 0.5897, 0.8713], ["B", "4e", 0.0866, 0.6759, 0.6048], ["B", "4e", 0.1556, 0.6017, 0.994], ["B", "4e", 0.2794, 0.0337, 0.0567], ["B", "4e", 0.3413, 0.575, 0.255], ["B", "4e", 0.4767, 0.1881, 0.9107], ["O", "4e", 0.0272, 0.7284, 0.9813], ["O", "4e", 0.0958, 0.1082, 0.9205], ["O", "4e", 0.1187, 0.5562, 0.8743], ["O", "4e", 0.1913, 0.7044, 0.2273], ["O", "4e", 0.2344, 0.5288, 0.6496], ["O", "4e", 0.3143, 0.0925, 0.8], ["O", "4e", 0.3134, 0.5346, 0.1242], ["O", "4e", 0.3299, 0.6236, 0.51], ["O", "4e", 0.4217, 0.1509, 0.4292], ["O", "4e", 0.4558, 0.1518, 0.1385]], "relaxed_in": "r²SCAN+U (U = 2.4 eV on Ni)", "starting_structure": "a measured one from the Crystallography Open Database"}, "ground_state": {"method": "r²SCAN+U", "program": "dft", "energy_above_hull_meV_per_atom": 0, "magnetic_order": "ferrimagnetic", "kind_of_order_is_decided_in_this_method": false}, "notes_on_the_results": {"notes": ["Every transition is moved up by 1.26 eV, which makes the least direct gap 5.38 eV, as in HSE06. The band gap in HSE06 is 5.23 eV, and without a phonon or the flip of a spin nothing is absorbed between the two.", "The transition across r²SCAN+U's least direct gap, at Γ, is forbidden or nearly so: its Kane energy 2|p|²/m is under 0.01 eV. The first transition at that point whose mean Kane energy is 1 eV or more lies 2.71 eV higher.", "The polarisations' onsets lie close together: their spread, from where one reaches 1 per μm to where all do, is 0.06 eV.", "Up to 12 eV, the mean ε₂, smoothed by 0.1 eV, has peaks of 0.65 at 6.9 eV and 3.7 at 11.0 eV.", "The remaining notes are on the crystal's structure and ground state.", "The magnetic order is undecided, since the lowest states are too close to rank with confidence."]}, "run_times": {"this_property": ["HSE06 single point with band energies (68 atoms, 12 k-points, bands at 7 k-points, spin-polarised): 92 s on 32 vCPUs (AMD EPYC).", "r²SCAN+U single point with independent-particle optics (68 atoms, 75 k-points, 454 bands, k·p interpolation between the k-points, spin-polarised): 3.6 min on 16 vCPUs (AMD EPYC).", "r²SCAN+U single point with independent-particle optics (68 atoms, 75 k-points, 1 k-point for the optics, 167 empty bands, spin-polarised): 4.7 min on 16 vCPUs (AMD EPYC).", "Together these used 3.0 vCPU-hours."]}}